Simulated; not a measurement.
{"material": "amorphous SiO₂/largely crystalline HfO₂ with an oxide layer of 75% Al and 25% Po", "family": "dipole layers between amorphous silica and largely crystalline hafnia", "design": {"dopant": "Po", "codopant": "Al", "share": 75}, "added_cations_1e14_per_cm2": {"Al": 5.44, "Po": 1.81}, "method": "Learned potentials made this structure. NEP89 quenched the two films, and PET-MAD relaxed them, and then, with every mass set to 25 u, melted the middle of the stack at 5000 K, held it at 3200 K for 4.5 ps, cooled it to 1400 K in 9 ps and then to 100 K, and relaxed it. r²SCAN at 500 eV (PAW, Γ point, dipole correction) then relaxed it for up to 12 steps, towards 0.12 eV/Å. Atoms tagged 0 stayed where the potentials put them, and those tagged 2 moved as one body. The undoped stacks' and crystalline oxides' values were calculated beforehand in the DFT code, with the same PAW files. A threshold shift is the vacuum step of a blank, which is the same stack with a layer of HfO₂, less this stack's.", "check_against_measurements": "This method missed its check: for six elements, differences between mean shifts were 0.32 V off, where 0.25 was allowed and predicting no change gives 0.44. That supports a large change's direction, and not its size. The other quantities are unchecked. Measured with Al alone, in other stacks: +40 mV for each 10¹⁴/cm² (Suarez-Segovia et al., IEEE Electron Device Letters), and +0.12 V for 0.56 nm of its oxide (Zheng et al., IEEE Transactions on Electron Devices, 2022). No measured shift was compared for Po.", "limits": "There is no silicon channel, gate metal or fixed charge, and the layer was put at the interface by hand. The potentials have no explicit long-range electrostatics. PET-MAD's energies favour large dipoles more than r²SCAN's do, so it probably exaggerates differences between layers. The slab's free faces can set its gap. The melt's height is fixed by an assumed volume for each oxide, which the added thickness mostly repeats.", "note": "This is one small glass. Its step scatters from glass to glass by 0.6 to 1.2 V, depending on the layer, so only the mean of many is a prediction. A state's shares are as the DFT code divides it among the atoms, and another division would give other shares.", "zero_of_the_shifts": "The blank only adds HfO₂ to HfO₂, which should shift nothing, yet its vacuum step lies 0.26 ± 0.05 V from that of the stack with no layer, for an unknown cause. So the zero of these shifts is unsure by about that much, and those from the blank were mostly more negative than the measured ones.", "threshold_shift_of_all_cells_V": {"mean": -0.368, "standard_error": 0.079, "cells": 126, "mean_from_the_stack_with_no_layer": -0.106}, "r2SCAN": {"vacuum_step_hafnia_less_silica_eV": 0.877, "slab_gap_eV": 3.762, "highest_filled_state_shares": {"Si": 0.0, "O": 0.85, "Hf": 0.05, "Al": 0.0, "Po": 0.09}, "lowest_empty_state_shares": {"Si": 0.04, "O": 0.49, "Hf": 0.01, "Al": 0.01, "Po": 0.45}, "threshold_shift_V": -1.273, "largest_force_left_eV_per_angstrom": 0.096, "dopants": {"Al": {"effective_coordination_number": 4.42, "oxygen_bond_angstrom": 1.821, "share_of_its_oxygens_on_Si": 0.43, "share_of_its_oxygens_on_Hf": 0.7}, "Po": {"effective_coordination_number": 3.91, "oxygen_bond_angstrom": 2.08, "share_of_its_oxygens_on_Si": 0.22, "share_of_its_oxygens_on_Hf": 0.67}}, "Si_O_Si_bridges": 41, "oxygens_on_one_Si": 14, "O_O_bonds": 0}, "structure_from_the_learned_potentials": {"cell_angstrom": [10.5, 10.5, 30.0], "elements": "Si O O Si Si Si Si O O Si Si O Si O O O O O O Si O O Si O O O O Si O Si O Si O O O O O O Si O O O Si O Si O Si Si O Si O Si Si O O Si O O O O O O O Si O Si O O O O O O O O O O Hf O O O O O O Hf Hf O Hf Hf Hf Hf O Hf O O Hf Hf Hf O O O O O O Hf Hf O O O O O O O Hf O O Hf O O O O O Hf O Hf O O O O O O O Hf O Hf O Hf Hf O O O Hf O Hf Hf O Al Po O O Al Al Po Al Al O O O O O O Al O O O O", "tags": "111001111100101010001101100110101000101010111000011100101001101101110101111211211211111112111211211121221121112122111221211122121221121121112211111111111111111111111", "positions_angstrom": [[2.188, 1.244, 17.047], [3.239, 4.714, 10.803], [4.579, 6.706, 10.198], [3.596, 3.694, 6.766], [5.059, 10.08, 8.586], [8.724, 3.295, 12.485], [0.186, 5.476, 13.553], [0.007, 10.204, 12.492], [5.036, 10.384, 17.676], [3.205, 6.326, 10.907], [6.963, 6.134, 8.353], [6.933, 4.547, 8.644], [0.449, 9.817, 10.974], [4.485, 0.013, 5.375], [8.39, 3.633, 10.885], [4.47, 0.942, 7.89], [4.54, 0.541, 11.743], [0.477, 1.61, 8.033], [4.698, 9.013, 7.438], [1.615, 8.083, 7.225], [4.602, 1.481, 14.798], [10.098, 5.945, 9.519], [4.222, 6.594, 6.719], [10.042, 4.026, 13.116], [7.428, 3.86, 13.308], [10.227, 4.294, 7.375], [6.672, 10.283, 8.752], [2.997, 0.172, 12.203], [4.638, 3.006, 12.65], [5.058, 1.201, 6.372], [8.844, 1.707, 12.77], [3.952, 9.093, 5.974], [10.123, 0.166, 9.889], [4.401, 7.62, 5.438], [2.312, 8.982, 6.016], [0.42, 6.954, 7.152], [0.287, 6.214, 12.122], [8.428, 6.353, 7.651], [3.012, 3.658, 9.609], [5.656, 6.439, 7.461], [2.042, 10.171, 10.967], [4.059, 3.789, 8.313], [4.734, 2.102, 11.276], [3.444, 2.266, 10.299], [7.344, 3.272, 9.65], [4.502, 2.638, 5.922], [7.608, 0.792, 7.853], [0.862, 3.185, 7.85], [8.03, 2.126, 8.725], [5.624, 7.929, 10.435], [4.898, 8.34, 18.802], [0.384, 6.793, 10.631], [9.959, 5.845, 7.891], [2.048, 3.235, 6.75], [10.426, 8.324, 10.714], [10.395, 0.1, 8.287], [6.888, 7.239, 9.604], [1.39, 3.783, 9.277], [3.802, 5.15, 6.117], [4.772, 9.236, 9.915], [2.688, 9.582, 13.391], [8.996, 0.065, 7.424], [4.209, 4.423, 16.756], [3.619, 2.367, 13.919], [0.916, 9.347, 8.025], [9.114, 0.178, 13.242], [6.045, 2.624, 10.452], [4.93, 5.469, 14.174], [6.688, 1.162, 6.537], [1.919, 6.878, 10.137], [2.917, 7.122, 7.634], [5.861, 8.186, 11.984], [6.411, 8.464, 20.812], [10.205, 5.554, 19.608], [7.488, 6.724, 19.258], [6.786, 0.244, 24.625], [3.248, 7.652, 14.178], [9.855, 10.492, 14.735], [8.715, 6.021, 22.984], [3.456, 6.503, 15.792], [1.875, 10.418, 17.972], [9.98, 3.98, 22.243], [9.32, 6.722, 17.229], [5.796, 8.707, 16.831], [10.479, 0.472, 18.713], [9.13, 9.95, 19.866], [4.72, 3.407, 18.415], [5.471, 6.714, 19.893], [0.3, 2.359, 21.343], [5.313, 5.821, 23.494], [4.116, 5.133, 19.631], [5.618, 2.246, 21.686], [1.398, 8.348, 15.062], [3.626, 9.412, 23.452], [5.735, 10.077, 19.816], [10.378, 5.918, 21.628], [7.652, 7.599, 22.278], [9.637, 2.35, 19.577], [5.809, 6.641, 17.323], [1.957, 0.74, 15.546], [6.698, 4.822, 24.468], [3.223, 6.828, 12.417], [0.418, 7.522, 22.748], [5.546, 9.863, 23.434], [0.298, 4.026, 18.452], [6.202, 6.088, 21.699], [7.459, 2.687, 22.535], [3.559, 7.542, 21.015], [4.186, 2.664, 20.283], [3.998, 10.444, 20.668], [2.037, 2.484, 22.369], [6.59, 4.207, 18.896], [2.79, 0.556, 22.197], [6.111, 7.891, 23.604], [1.91, 7.435, 17.814], [9.092, 8.054, 18.951], [0.652, 8.406, 19.921], [6.431, 0.276, 21.817], [4.671, 4.108, 22.471], [6.181, 2.431, 17.181], [3.559, 6.552, 23.996], [3.054, 4.197, 21.216], [0.935, 2.147, 17.597], [8.5, 9.932, 16.263], [8.594, 9.278, 22.896], [9.938, 0.812, 22.34], [8.925, 3.919, 17.598], [8.95, 2.408, 24.574], [8.798, 1.023, 17.449], [1.886, 5.647, 21.962], [4.506, 1.298, 23.021], [7.775, 2.414, 18.459], [10.069, 9.211, 17.413], [8.228, 0.936, 23.455], [6.635, 10.491, 15.827], [10.235, 9.355, 21.647], [8.352, 4.063, 23.669], [3.61, 1.94, 17.346], [1.119, 0.631, 20.449], [6.489, 1.559, 19.758], [2.509, 7.68, 22.752], [1.504, 9.611, 22.5], [7.667, 5.502, 17.714], [0.696, 6.921, 16.382], [1.546, 5.712, 14.427], [6.652, 8.474, 13.57], [6.052, 5.195, 12.587], [2.538, 1.541, 12.955], [7.479, 9.003, 17.911], [2.674, 4.807, 15.74], [5.292, 1.14, 16.373], [2.569, 8.705, 19.243], [5.188, 5.676, 15.963], [1.224, 10.05, 14.546], [7.624, 8.173, 15.325], [1.274, 4.97, 16.9], [7.078, 5.331, 15.755], [7.332, 6.692, 13.311], [9.172, 7.583, 20.946], [7.838, 9.753, 13.138], [8.051, 6.507, 14.912], [1.496, 3.558, 20.015], [2.791, 3.473, 14.66], [5.112, 8.378, 14.695], [9.731, 6.235, 14.646]]}, "structure_after_r2SCAN": {"cell_angstrom": [10.5, 10.5, 30.0], "elements": "Si O O Si Si Si Si O O Si Si O Si O O O O O O Si O O Si O O O O Si O Si O Si O O O O O O Si O O O Si O Si O Si Si O Si O Si Si O O Si O O O O O O O Si O Si O O O O O O O O O O Hf O O O O O O Hf Hf O Hf Hf Hf Hf O Hf O O Hf Hf Hf O O O O O O Hf Hf O O O O O O O Hf O O Hf O O O O O Hf O Hf O O O O O O O Hf O Hf O Hf Hf O O O Hf O Hf Hf O Al Po O O Al Al Po Al Al O O O O O O Al O O O O", "tags": "111001111100101010001101100110101000101010111000011100101001101101110101111211211211111112111211211121221121112122111221211122121221121121112211111111111111111111111", "positions_angstrom": [[1.964, 1.142, 16.978], [3.268, 4.688, 10.792], [4.534, 6.712, 10.123], [3.596, 3.694, 6.766], [5.059, 10.08, 8.586], [8.637, 3.222, 12.486], [0.089, 5.428, 13.52], [-0.072, 10.125, 12.504], [4.84, 10.262, 17.618], [3.194, 6.301, 10.878], [6.963, 6.134, 8.353], [6.933, 4.547, 8.644], [0.399, 9.783, 10.973], [4.485, 0.013, 5.375], [8.326, 3.609, 10.893], [4.47, 0.942, 7.89], [4.469, 0.49, 11.742], [0.477, 1.61, 8.033], [4.698, 9.013, 7.438], [1.615, 8.083, 7.225], [4.436, 1.382, 14.743], [10.066, 5.91, 9.511], [4.222, 6.594, 6.719], [9.951, 3.971, 13.093], [7.319, 3.721, 13.304], [10.227, 4.294, 7.375], [6.672, 10.283, 8.752], [2.929, 0.114, 12.21], [4.533, 2.946, 12.641], [5.058, 1.201, 6.372], [8.776, 1.625, 12.721], [3.952, 9.093, 5.974], [10.098, 0.156, 9.884], [4.401, 7.62, 5.438], [2.312, 8.982, 6.016], [0.42, 6.954, 7.152], [0.157, 6.192, 12.098], [8.428, 6.353, 7.651], [3.01, 3.636, 9.607], [5.656, 6.439, 7.461], [1.988, 10.115, 10.956], [4.059, 3.789, 8.313], [4.672, 2.05, 11.277], [3.408, 2.223, 10.264], [7.3, 3.254, 9.653], [4.502, 2.638, 5.922], [7.608, 0.792, 7.853], [0.862, 3.185, 7.85], [8.03, 2.126, 8.725], [5.599, 7.903, 10.424], [4.603, 8.218, 18.726], [0.338, 6.764, 10.625], [9.959, 5.845, 7.891], [2.048, 3.235, 6.75], [10.386, 8.299, 10.667], [10.395, 0.1, 8.287], [6.874, 7.233, 9.593], [1.39, 3.783, 9.277], [3.802, 5.15, 6.117], [4.772, 9.236, 9.909], [2.591, 9.515, 13.374], [8.996, 0.065, 7.424], [3.977, 4.309, 16.764], [3.473, 2.319, 13.896], [0.916, 9.347, 8.025], [8.998, 0.099, 13.228], [5.992, 2.592, 10.448], [4.789, 5.255, 14.175], [6.688, 1.162, 6.537], [1.875, 6.821, 10.138], [2.917, 7.122, 7.634], [5.838, 8.103, 11.97], [6.134, 8.321, 20.73], [9.92, 5.5, 19.482], [7.247, 6.563, 19.234], [6.501, 0.108, 24.551], [3.062, 7.544, 14.17], [9.694, 10.41, 14.724], [8.431, 5.884, 22.911], [3.331, 6.416, 15.774], [1.632, 10.29, 17.857], [9.695, 3.844, 22.17], [8.993, 6.546, 17.101], [5.57, 8.557, 16.799], [10.29, 0.334, 18.686], [8.898, 9.793, 19.758], [4.506, 3.244, 18.391], [5.219, 6.573, 19.807], [0.016, 2.237, 21.292], [5.029, 5.684, 23.42], [3.874, 4.979, 19.588], [5.327, 2.136, 21.637], [1.222, 8.288, 15.016], [3.342, 9.276, 23.379], [5.474, 9.955, 19.765], [10.092, 5.783, 21.56], [7.368, 7.462, 22.205], [9.395, 2.179, 19.524], [5.6, 6.488, 17.336], [1.765, 0.684, 15.457], [6.413, 4.686, 24.394], [3.242, 6.799, 12.38], [0.133, 7.385, 22.675], [5.261, 9.727, 23.36], [0.064, 3.942, 18.343], [5.906, 5.952, 21.617], [7.175, 2.551, 22.461], [3.249, 7.413, 20.917], [3.882, 2.501, 20.228], [3.72, 10.275, 20.596], [1.753, 2.348, 22.296], [6.367, 4.027, 18.903], [2.505, 0.419, 22.123], [5.827, 7.755, 23.531], [1.737, 7.284, 17.797], [8.852, 7.864, 18.899], [0.404, 8.328, 19.844], [6.147, 0.14, 21.743], [4.387, 3.971, 22.397], [5.992, 2.302, 17.118], [3.275, 6.416, 23.923], [2.767, 4.065, 21.143], [0.722, 2.057, 17.538], [8.287, 9.799, 16.212], [8.31, 9.142, 22.822], [9.654, 0.676, 22.266], [8.688, 3.739, 17.559], [8.666, 2.272, 24.5], [8.611, 0.838, 17.418], [1.602, 5.51, 21.888], [4.222, 1.162, 22.947], [7.562, 2.238, 18.428], [9.889, 8.898, 17.263], [7.943, 0.8, 23.381], [6.427, 10.342, 15.762], [9.953, 9.209, 21.593], [8.068, 3.927, 23.596], [3.402, 1.799, 17.294], [0.914, 0.538, 20.381], [6.195, 1.443, 19.688], [2.225, 7.543, 22.678], [1.22, 9.474, 22.427], [7.428, 5.315, 17.71], [0.426, 6.99, 16.42], [1.492, 5.668, 14.294], [6.548, 8.357, 13.592], [5.96, 5.072, 12.656], [2.424, 1.496, 12.891], [7.267, 8.855, 17.848], [2.459, 4.76, 15.72], [5.103, 1.016, 16.318], [2.351, 8.589, 19.223], [4.997, 5.526, 15.952], [1.056, 9.976, 14.472], [7.461, 8.057, 15.28], [1.002, 4.937, 16.806], [6.879, 5.204, 15.743], [7.203, 6.534, 13.368], [8.9, 7.448, 20.891], [7.731, 9.663, 13.118], [7.946, 6.38, 15.003], [1.19, 3.478, 19.95], [2.624, 3.402, 14.648], [4.956, 8.236, 14.658], [9.623, 6.16, 14.609]]}, "run_times": ["melt and quench of 2 cells with the learned potential PET-MAD, 64 runs (165 atoms): 3,810 to 7,407 s each on 4 vCPUs (AMD EPYC).", "r²SCAN relaxation, 127 runs (165 atoms): 298 to 1,766 s each on 16 vCPUs (AMD EPYC, Intel Xeon).", "HSE06 single point, 4 runs (165 atoms): 636 to 881 s each on 16 vCPUs (AMD EPYC, Intel Xeon)."]}